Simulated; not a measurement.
{"formula": "K5Ti3F14", "space_group": "P4/mnc", "property": "refractive index and optical absorption", "method": {"name": "r²SCAN+U by independent particles, moved to HSE06's gap, without excitons, local fields, phonons or spin–orbit coupling", "program": "dft", "known_error": "We have no test on magnets, and in our tests on 54 other crystals with direct gaps over 1.2 eV, it missed the refractive index measured below the gap by 3% on average."}, "notes": ["In a magnet one shift for all transitions is crude, and those within an ion's own shell, which colour many such crystals, are missing.", "The onsets share the error of HSE06's gap. In our tests on 44 magnetic insulators of 3d metals, HSE06 missed the measured gap, mostly an edge of absorption, by 0.7 eV on average, and was usually too wide.", "The remaining notes are on the crystal's structure and ground state.", "In our tests on five chlorides and bromides, the gap in r²SCAN with a U was up to 1.5 eV too narrow. We have tested no fluoride, whose gap may be several eV too narrow.", "r²SCAN+U can choose the wrong magnetic order, or give one to a crystal that really has none.", "A U can give moments to a compound with one d electron that really has none, as it does the metal SrVO₃, and VO₂, whose ions really pair."], "caution": "Some of these results are doubtful; see the notes after them.", "structure": {"cell": {"a": 7.744, "c": 11.601}, "sites": [["K", "2a", 0, 0, 0], ["K", "8g", 0.2143, 0.7143, 0.25], ["Ti", "2b", 0, 0, 0.5], ["Ti", "4c", 0, 0.5, 0], ["F", "4e", 0, 0, 0.3336], ["F", "8h", 0.2514, 0.576, 0], ["F", "16i", 0.0458, 0.3206, 0.1147]], "relaxed_in": "r²SCAN+U (U = 1.4 eV on Ti)", "starting_structure": "a calculated one from the Materials Project"}, "values": {"refractive_index_at_long_wavelengths": 1.46, "electronic_permittivity": 2.14, "refractive_index_at_589_nm": 1.48, "refractive_index_at_589_nm_by_polarisation": {"across c": 1.49, "along c": 1.47}, "birefringence_at_long_wavelengths": 0.002, "birefringence_at_589_nm": 0.016, "abbe_number": 22, "onset_of_direct_absorption_at_1_per_μm_eV": 3.15, "onset_above_band_gap_eV": 0.0, "onset_of_direct_absorption_at_10_per_μm_eV": 3.16, "direct_absorption_at_589_nm_per_μm": 0, "efficiency_of_an_ideal_solar_cell_0.5_μm_thick_by_direct_absorption_percent": 1.2}, "ground_state": {"method": "r²SCAN+U", "program": "dft", "energy_above_hull_meV_per_atom": 0, "magnetic_order": "ferromagnetic", "kind_of_order_is_decided_in_this_method": false}, "notes_on_the_results": {"notes": ["Every transition is moved up by 1.28 eV, which makes the least direct gap 3.15 eV, as in HSE06. That is also its band gap.", "The transition across r²SCAN+U's least direct gap, at M, is weak: its Kane energy 2|p|²/m is 0.11 eV, as a mean over polarisations (0.17 across c and 0.00 along c). Several states lie at each end, and the Kane energy is summed over those at one end. No transition at that point up to 3.0 eV higher has a mean Kane energy of 1 eV. But absorption is strong just above that gap, so the transition across the least direct gap doesn't describe the edge.", "Some polarisation reaches 1 per μm at 3.15 eV, but from 6.28 to 7.91 eV none does, and only at 7.92 eV do they all. By axis, it is first reached at 3.15 eV across c and 7.91 eV along c. In between, the strongest absorption falls back to 0.00 per μm, at 4.15 eV.", "Up to 10 eV, the mean ε₂, smoothed by 0.1 eV, has peaks of 0.22 at 3.8 eV, 1.3 at 8.5 eV and 1.3 at 9.1 eV.", "Sunlight (AM1.5G) offers 1.2 mA/cm² above the band gap of 3.15 eV, of which a film 500 nm thick on a mirror, with no reflection at its front, absorbs 0.5. With only the radiative loss of a perfect absorber with that gap, a film's efficiency would be 1.2%.", "A weaker band lies below the main absorption, and the onset at 1 per μm may be either's.", "The remaining notes are on the crystal's structure and ground state.", "The magnetic order is undecided, since the lowest states are too close to rank with confidence."]}, "run_times": {"this_property": ["HSE06 single point with band energies (44 atoms, 18 k-points, bands at 4 k-points, spin-polarised): 69 s on 32 vCPUs (AMD EPYC).", "r²SCAN+U single point with independent-particle optics (44 atoms, 64 k-points, 355 bands, k·p interpolation between the k-points, spin-polarised): 1.9 min on 16 vCPUs (AMD EPYC).", "r²SCAN+U single point with independent-particle optics (44 atoms, 64 k-points, 1 k-point for the optics, 95 empty bands, spin-polarised): 75 s on 16 vCPUs (AMD EPYC).", "Together these used 87 vCPU-minutes."]}}